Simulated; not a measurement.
{"property": "hyperfine couplings of a paramagnetic defect, as ESR and ENDOR would see them", "host": "rutile SnO₂", "formula": "SnO2", "defect": "Hg on a site of Sn", "symbol": "Hg_Sn", "charge": 0, "spin_S": "1", "method": "Every coupling is calculated by DFT, and not measured, in the plane-wave PAW program VASP 6.6.1 (a patched build), with the tensors as in Szász, Hornos, Marsman and Gali (Phys. Rev. B 88, 075202). Each is under its method's name: the screened hybrid HSE06; DD-PBE0, an unscreened hybrid with a share of 1/ε∞ = 0.243 of exact exchange (with ε∞ from r²SCAN in our DFT code); the meta-GGA r²SCAN; or the GGA PBEsol. With less exact exchange a trapped carrier tends to spread further. The cell has 120 sites, on r²SCAN's lattice from our DFT code, with the Γ point alone, a cutoff of 400 eV and the PAW files Hg, O and Sn_d_GW. The starting structure and the spin came from an earlier search over sites, shapes and spins, in r²SCAN and HSE06 in our DFT code. HSE06 relaxed it at that spin, aiming at forces under 0.05 eV/Å. Each method was then made self-consistent at that one structure and spin, from HSE06's orbitals. The contact term includes VASP's perturbative term for the core's polarisation at O, which VASP finds with a GGA's potential in every method. It leaves out the frozen core's polarisation at Hg and Sn. No zero-field splitting is given, since this method can't give one for spins on heavier atoms or on separate anions. The calculation is scalar-relativistic, with no spin–orbit coupling, and so has no g shift and no orbital term. It has no vibrations either. Nuclear spins, moments and abundances are from EasySpin's table, after Stone (IAEA INDC(NDS)-0658 and 0650).", "lab_check": "For nuclei other than transition-metal guests' own, the method passed its check against 73 measured couplings of 45 centres: HSE06's median error in a coupling's size was 7%, with 65 within 30%. DD-PBE0's was 7%, r²SCAN's 10% and PBEsol's 19%. HSE06's median error in 16 measured quadrupole couplings' sizes was 8%, and 58 of 71 centres had the point group of their source's model. Signs weren't checked, and many of the measured values were read from abstracts or from others' tables. Another 8 measured centres have no finished calculation.", "known_error": "In tests in HSE06 on a few centres, the largest coupling of the atom with the most spin changed by up to 7% in a cell twice as large (5 centres, in SiC, AlN, Si₃N₄ and HfO₂), by up to 3% with a higher cutoff and finer grids (9 centres), and by under 1% when relaxed further (10). In the first two of those tests, weaker couplings changed by up to 11% and 6%. All of those were at the Γ point. For five more centres in smaller cells of InGaZnO₄, In₂O₃ and ZnO, three of them at a mean-value point, the higher cutoff and finer grids changed none by over 4%. In narrower gaps the spin reaches further, and the errors are larger: for Se⁺ in Si, in PBEsol, 512 sites on a mesh changed the nearest Si's coupling by about 20%, and a weaker one by over a factor of two. Each PAW file was tested on a few small radicals or free ions, against all-electron X2C in PySCF in the same functional, with the coupling's operator by our own code. Each isotope below has VASP's error in a for the worst test with s-like spin, and for the worst with pure p or d spin, whose a comes from polarisation alone, where there was such a test. Those errors are percentages of the all-electron HSE06 value, and a positive one lies on the side away from zero. With p or d spin, much of r²SCAN's and PBEsol's difference from HSE06 in a is this error in the core's treatment, so b and the atoms' spins compare the functionals more fairly. The field gradients weren't tested in that way. Quadrupole couplings of B, Zn, Ga, Ge and In may be somewhat off. Searching 47 defects again, with three times the random moves, found a state that was over 0.1 eV lower at 5 of their 154 stable charges (3%), all in oxides.", "definitions": "Couplings are for H = S·A·I, with the state's whole spin S, and include the sign of the isotope's magnetic moment. The isotropic part a is the contact term. The axial part b is half of the dipolar principal value of largest size, so an axial tensor has a + 2b along its axis and a − b across it. At g = 2, 28.0 MHz splits a line by 1 mT. Vzz is the electric field gradient's principal value of largest size, and η is |Vxx − Vyy|/|Vzz|. In the methods other than HSE06, b and Vzz are from the principal values whose axes lie nearest to HSE06's. An atom's spin is the net spin, in electrons, of all the space that is nearer to it than to any other atom, so a vacancy's is shared among its neighbours. The parts by angular momentum are those within its PAW sphere, which misses much of a diffuse orbital and can take in some of a neighbour's. Places are in Å from the defect's middle. They and the axes are in the Cartesian frame of the primitive cell below. A small v is a vacancy.", "notes": ["The a of Hg is rough here, as it leaves out the core's polarisation. VASP's term for that is 33% of it in HSE06, 33% of it in DD-PBE0, 43% of it in r²SCAN and 75% of it in PBEsol."], "structure_in_HSE06": {"in_words": "One Hg lies on a 6-fold site of Sn, with 6 O at 2.13 to 2.17 Å.", "atoms_as_element_x_y_z_spin": ["Hg 0.00 0.00 0.00 0.44", "O 1.50 1.51 0.00 0.21", "O -1.50 -1.51 0.00 0.21", "O 0.95 -0.95 -1.70 0.24", "O 0.95 -0.95 1.70 0.24", "O -0.95 0.95 1.70 0.24", "O -0.95 0.95 -1.70 0.24"]}, "spin_on_all_atoms_by_element": {"HSE06": {"Hg": 0.44, "O": 1.57, "Sn": -0.01}, "DD-PBE0": {"Hg": 0.44, "O": 1.57, "Sn": -0.01}, "r²SCAN": {"Hg": 0.44, "O": 1.56, "Sn": 0.0}, "PBEsol": {"Hg": 0.43, "O": 1.55, "Sn": 0.01}}, "isotopes": {"¹⁹⁹Hg": {"I": "1/2", "γ/2π_MHz/T": 7.712, "natural_abundance_percent": 16.87, "tests_on_radicals": {"with s-like spin": {"all_electron_a_in_HSE06_MHz": 6331, "VASP's_error_percent": {"HSE06": 7, "r²SCAN": 8, "PBEsol": 13}}, "VASP's_error_in_b_in_HSE06_percent": 9}}, "¹¹⁹Sn": {"I": "1/2", "γ/2π_MHz/T": -15.966, "natural_abundance_percent": 8.59, "tests_on_radicals": {"with s-like spin": {"all_electron_a_in_HSE06_MHz": -4108, "VASP's_error_percent": {"HSE06": -2, "r²SCAN": -3, "PBEsol": 4}}, "with pure p spin": {"all_electron_a_in_HSE06_MHz": -1134, "VASP's_error_percent": {"HSE06": -9, "r²SCAN": -22, "PBEsol": 8}}, "VASP's_error_in_b_in_HSE06_percent": 0}}, "¹⁷O": {"I": "5/2", "γ/2π_MHz/T": -5.774, "Q_barn": -0.0256, "natural_abundance_percent": 0.038, "tests_on_radicals": {"with s-like spin": {"all_electron_a_in_HSE06_MHz": -275, "VASP's_error_percent": {"HSE06": 3, "r²SCAN": 15, "PBEsol": 6}}, "with pure p spin": {"all_electron_a_in_HSE06_MHz": -58.8, "VASP's_error_percent": {"HSE06": 5, "r²SCAN": 69, "PBEsol": 19}}, "VASP's_error_in_b_in_HSE06_percent": 2}}}, "about_the_shells": "No symmetry was imposed on the runs. The approximate point group has those of the crystal's operations that keep the nearby atoms within 0.07 Å (0.2 Å in a flexible network, if its bonds match), and the main spins and their couplings within 15%, in HSE06 or on a mesh if one was run. Spins and tensors are averaged over it, since the supercell and its k-point often have less symmetry than the defect. Where they split like nuclei by more than that, the group found is too low. A shell is the nuclei of one element that lie about as far from the defect's middle and whose principal values match within about 5% of the largest, by symmetry or by chance. Its values are their mean, and its place, neighbours and axis are those of one of them. Only the defect's own atoms, those with the most spin and the most strongly coupled are given, and none that lies nearly as close to the defect's image in the next cell. The values are for one frozen structure, whose spin can be gathered on fewer atoms than ESR finds. A real centre that hops or tunnels between like distortions shows their average, and one on another of the host's sites may differ.", "approximate_point_group": "D2h", "shells": [{"nucleus": "¹⁹⁹Hg", "count": 1, "role": "the defect's own and the one with the most spin in HSE06", "place_Å": "0.00 0.00 0.00", "neighbours": "6 O at 2.13 to 2.17 Å", "spin_on_each_atom": {"HSE06": 0.44, "DD-PBE0": 0.443, "r²SCAN": 0.44, "PBEsol": 0.433}, "spin_in_its_sphere_in_HSE06": {"s": -0.045, "p": -0.04, "d": 0.493}, "isotropic_a_MHz": {"HSE06": -1530, "DD-PBE0": -1503, "r²SCAN": -1102, "PBEsol": -588}, "axial_b_MHz": {"HSE06": -17.5, "DD-PBE0": -17.6, "r²SCAN": -15.8, "PBEsol": -14.5}, "principal_values_in_HSE06_MHz": [-1565, -1513, -1511], "axis_of_b_in_HSE06": "0.71 -0.71 0.00"}, {"nucleus": "¹¹⁹Sn", "count": 2, "place_Å": "0.00 0.00 -3.23", "from_the_nearest_atom_with_the_most_spin_Å": 3.23, "neighbours": "6 O at 2.04 to 2.07 Å", "spin_on_each_atom": {"HSE06": -0.003, "DD-PBE0": -0.003, "r²SCAN": -0.002, "PBEsol": 0.0}, "spin_in_its_sphere_in_HSE06": {"s": -0.005, "p": -0.003, "d": 0.003, "f": 0.001}, "isotropic_a_MHz": {"HSE06": 129, "DD-PBE0": 128, "r²SCAN": 123, "PBEsol": 91.1}, "axial_b_MHz": {"HSE06": -1.4, "DD-PBE0": -1.43, "r²SCAN": -1.55, "PBEsol": -2.24}, "principal_values_in_HSE06_MHz": [131, 130, 126], "axis_of_b_in_HSE06": "0.71 -0.71 0.00"}, {"nucleus": "¹⁷O", "count": 2, "place_Å": "-1.50 -1.51 0.00", "from_the_nearest_atom_with_the_most_spin_Å": 2.13, "neighbours": "2 Sn at 2.04 Å and 1 Hg at 2.13 Å", "spin_on_each_atom": {"HSE06": 0.206, "DD-PBE0": 0.206, "r²SCAN": 0.198, "PBEsol": 0.187}, "spin_in_its_sphere_in_HSE06": {"s": 0.01, "p": 0.184}, "isotropic_a_MHz": {"HSE06": -36.4, "DD-PBE0": -36.3, "r²SCAN": -39.8, "PBEsol": -31.4}, "core's_part_of_a_in_HSE06_MHz": 14.6, "axial_b_MHz": {"HSE06": -17.6, "DD-PBE0": -17.6, "r²SCAN": -16.7, "PBEsol": -15.0}, "principal_values_in_HSE06_MHz": [-71.6, -19.2, -18.4], "axis_of_b_in_HSE06": "0.71 0.71 0.00", "quadrupole_coupling_eQVzz/h_MHz": {"HSE06": 8.53, "DD-PBE0": 8.5, "r²SCAN": 8.19, "PBEsol": 8.24}, "η_in_HSE06": 0.57}, {"nucleus": "¹⁷O", "count": 4, "place_Å": "-0.95 0.95 -1.70", "from_the_nearest_atom_with_the_most_spin_Å": 2.17, "neighbours": "2 Sn at 2.04 to 2.05 Å and 1 Hg at 2.17 Å", "spin_on_each_atom": {"HSE06": 0.245, "DD-PBE0": 0.244, "r²SCAN": 0.235, "PBEsol": 0.223}, "spin_in_its_sphere_in_HSE06": {"s": 0.009, "p": 0.215}, "isotropic_a_MHz": {"HSE06": -29.3, "DD-PBE0": -29.2, "r²SCAN": -33.8, "PBEsol": -22.2}, "core's_part_of_a_in_HSE06_MHz": 17.3, "axial_b_MHz": {"HSE06": -20.7, "DD-PBE0": -20.6, "r²SCAN": -19.6, "PBEsol": -17.8}, "principal_values_in_HSE06_MHz": [-70.6, -8.98, -8.39], "axis_of_b_in_HSE06": "0.38 -0.38 0.84", "quadrupole_coupling_eQVzz/h_MHz": {"HSE06": 8.71, "DD-PBE0": 8.69, "r²SCAN": 8.34, "PBEsol": 8.37}, "η_in_HSE06": 0.45}, {"nucleus": "¹¹⁹Sn", "count": 4, "place_Å": "-2.40 2.39 -1.60", "from_the_nearest_atom_with_the_most_spin_Å": 3.75, "neighbours": "6 O at 2.05 to 2.07 Å", "spin_on_each_atom": {"HSE06": 0.0, "DD-PBE0": 0.0, "r²SCAN": 0.0, "PBEsol": 0.001}, "spin_in_its_sphere_in_HSE06": {"s": -0.002, "p": -0.001, "d": 0.003, "f": 0.001}, "isotropic_a_MHz": {"HSE06": 53.3, "DD-PBE0": 52.8, "r²SCAN": 47.8, "PBEsol": 27.0}, "axial_b_MHz": {"HSE06": -1.57, "DD-PBE0": -1.59, "r²SCAN": -1.43, "PBEsol": -1.81}, "principal_values_in_HSE06_MHz": [55.3, 54.4, 50.1], "axis_of_b_in_HSE06": "-0.69 0.69 0.19"}, {"nucleus": "¹¹⁹Sn", "count": 4, "place_Å": "-2.39 -2.39 -1.62", "from_the_nearest_atom_with_the_most_spin_Å": 3.75, "neighbours": "6 O at 2.04 to 2.07 Å", "spin_on_each_atom": {"HSE06": 0.0, "DD-PBE0": 0.0, "r²SCAN": 0.001, "PBEsol": 0.002}, "spin_in_its_sphere_in_HSE06": {"s": -0.002, "d": 0.004, "f": 0.001}, "isotropic_a_MHz": {"HSE06": 40.6, "DD-PBE0": 40.0, "r²SCAN": 27.7, "PBEsol": -4.57}, "axial_b_MHz": {"HSE06": -2.26, "DD-PBE0": -2.28, "r²SCAN": -2.15, "PBEsol": -2.55}, "principal_values_in_HSE06_MHz": [43.1, 42.6, 36.1], "axis_of_b_in_HSE06": "0.38 0.38 0.84"}, {"nucleus": "¹⁷O", "count": 2, "place_Å": "-3.31 -3.31 0.00", "from_the_nearest_atom_with_the_most_spin_Å": 4.68, "neighbours": "3 Sn at 2.06 to 2.07 Å", "spin_on_each_atom": {"HSE06": 0.026, "DD-PBE0": 0.026, "r²SCAN": 0.029, "PBEsol": 0.032}, "spin_in_its_sphere_in_HSE06": {"s": 0.001, "p": 0.023}, "isotropic_a_MHz": {"HSE06": -4.67, "DD-PBE0": -4.71, "r²SCAN": -6.04, "PBEsol": -5.84}, "core's_part_of_a_in_HSE06_MHz": 1.86, "axial_b_MHz": {"HSE06": -2.37, "DD-PBE0": -2.35, "r²SCAN": -2.58, "PBEsol": -2.68}, "principal_values_in_HSE06_MHz": [-9.41, -2.3, -2.29], "axis_of_b_in_HSE06": "0.71 0.71 0.00", "quadrupole_coupling_eQVzz/h_MHz": {"HSE06": 6.74, "DD-PBE0": 6.72, "r²SCAN": 6.5, "PBEsol": 6.66}, "η_in_HSE06": 0.18}, {"nucleus": "¹¹⁹Sn", "count": 8, "place_Å": "0.01 -4.76 3.20", "from_the_nearest_atom_with_the_most_spin_Å": 5.73, "neighbours": "6 O at 2.06 to 2.07 Å", "spin_on_each_atom": {"HSE06": 0.0, "DD-PBE0": 0.0, "r²SCAN": 0.0, "PBEsol": 0.0}, "isotropic_a_MHz": {"HSE06": 6.95, "DD-PBE0": 7.18, "r²SCAN": 7.06, "PBEsol": 3.73}, "axial_b_MHz": {"HSE06": -0.18, "DD-PBE0": -0.18, "r²SCAN": -0.18, "PBEsol": -0.19}, "principal_values_in_HSE06_MHz": [7.19, 7.07, 6.6], "axis_of_b_in_HSE06": "-0.05 0.88 -0.48"}], "agreement_between_methods": {"about": "Each is against HSE06. The overlap is 1 − Σ|s − s′|/Σ(|s| + |s′|) over all atoms, and is 1 where their spins are the same. The counts and the mean are over the shells above that have a principal value of 5 MHz or more in HSE06, and the mean is of the changes' sizes, in the principal value whose axis lies nearest to that of HSE06's largest. DD-PBE0 has nearly HSE06's share of exact exchange in this host, so their agreement is little test.", "DD-PBE0": {"overlap_of_the_atoms'_spins": 1.0, "shells_with_the_same_sign_of_a": "8 of 8", "same_strongest_shell": true, "mean_change_in_the_largest_principal_value_percent": 1}, "r²SCAN": {"overlap_of_the_atoms'_spins": 0.97, "shells_with_the_same_sign_of_a": "8 of 8", "same_strongest_shell": true, "mean_change_in_the_largest_principal_value_percent": 12}, "PBEsol": {"overlap_of_the_atoms'_spins": 0.93, "shells_with_the_same_sign_of_a": "7 of 8", "same_strongest_shell": true, "mean_change_in_the_largest_principal_value_percent": 42}}, "host_crystal": {"space_group": "P4_2/mnm", "primitive_cell_Å": ["0.0000 0.0000 3.2007", "4.7596 0.0000 0.0000", "0.0000 4.7596 0.0000"], "supercell_matrix": [[-2, 2, -1], [2, -1, -2], [-2, -2, 1]], "nearest_image_Å": 12.4}, "run_times": ["a rough start in PBEsol or PBEsol+U, an HSE06 relaxation, and the couplings in HSE06 and then in the three other methods, in VASP (120 atoms): 11,015 s on 16 vCPUs (AMD EPYC)."]}